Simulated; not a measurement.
{"series": "Selective deposition: a molecule's loss from a layer of AcOH [acetic acid] on amorphous MoO₃ with 4.1 OH per nm² (a model of molybdenum's native oxide), by each co-reactant", "what_changes": "the co-reactant", "about": "These values are gathered from the members' own records, and the series may have further members that aren't given here. A pair of members is compared in the methods that have both. The methods disagree on it if two put it in opposite orders, each by more than any stated margin, and it's otherwise too close to tell if one is within that margin. Signs are counted likewise. A percentage is null where the mean size is within the margin. Agreement between methods doesn't show that they're right.", "quantities": [{"quantity": "the energy of the fastest reaction's top, from the reactants, in eV", "methods_and_checks": ["Each member is the first loss from one small, full layer, of a molecule from its better-held half (or of the nearest pairs, for a disulfide). A molecule's going back as it came is left out of the losses by heat. Which sorts were searched depends on what lies near those molecules, such as a proton of the face's, so a difference between members may be their packings' doing. A lower path, or another reaction altogether, may exist. Plane-wave PAW DFT on slabs in the DFT code. Learned potentials proposed the structures, r²SCAN+rVV10 converged them, and any other method is a single point on those. Energies have no zero-point terms. The fastest of the searched reactions is taken for each member, by transition-state theory at 250 °C and 10 Pa, so its sort can change along the series. No rate can exceed the gas's collisions with a site. A star marks what is bound to the surface, and an amorphous face is one small patch, whose sites may not be typical. A product can fall back until its by-product leaves, or until a further step uses it up, which is assumed to take a second. An H atom that splits off an arriving molecule on a metal is assumed not to return. This method's transition states missed our check against measurements: r²SCAN+rVV10 put 18 of 19, mostly of small molecules on silicon and metals, lower against the gas than experiments do, and was off by 0.38 eV on average (76% of their mean size, or 3.7 decades in a rate at 250 °C), and rev-vdW-DF2 by 0.30 eV (59%). A second check judged r²SCAN+rVV10's mean errors by pass marks that we fixed beforehand. Its measurements are mostly of small molecules, and its desorptions mostly of weakly bound ones, near 200 K. The 55 free-energy barriers to desorption from metals were 22% off, mostly too high, which passes, but is no better than guessing one value for all (rev-vdW-DF2 was 30% off, mostly too low, and misses). Without Au and Ag r²SCAN+rVV10's error is 32%, which would miss. The 31 on bare oxides and graphite were 18% off, which passes (rev-vdW-DF2 was 29% off, and misses). The 20 prefactors of desorption were 1.5 decades off, mostly too high, which only just passes, but is no better than guessing one value for all. The 16 free-energy barriers to a first reaction on metals were 26% off, mostly too low, which misses (rev-vdW-DF2 was 26% off, mostly too low, and misses). The 14 free-energy barriers to a layer's decomposition on metals were 51% off, mostly too high, which misses, and is no better than guessing one value for all (rev-vdW-DF2 was 50% off, and misses). The worst was four times too high, in a perfect layer that left its fragments no free site, and 3 more layers gave no value. The 10 chances that a precursor reacts at a collision were 4.2 decades off, too high in 8, which misses, and is no better than guessing one value for all (rev-vdW-DF2 was 4.0 decades off, too high in 8, and misses). About half of those references are our estimates from the dose that saturates a face, whereas the calculation is for its best site. The 12 chances that H₂ or CH₄ reacts at a collision with a metal were 1.6 decades off, too high in 12, which passes (rev-vdW-DF2 was 1.0 decades off, too high in 10, and passes). The 43 full layers' densities were 27% off, which misses. On metals the outcome was right for 42 of 43 molecules that react on heating, and 18 of 27 that leave whole, which misses. Another 5 of its slowest cases hadn't ended. No rate was checked for a precursor of Mo, Ru or Hf, on a native oxide, or for any precursor on a layer. These are calculated steps on ideal slabs, and no forecast of whether or where a film grows, even where the methods agree. A rule that we built on such steps called 22 of 50 published cases of selective deposition rightly (44%), where always saying “no selectivity” gets 25."], "members": [{"member": "H₂ [hydrogen]", "note": "C₂H₃O₂* + H₂ → AcOH + H*. Its top is no saddle, but a structure on the way that stands in for one, so it's rough. An estimate of a top's vibrations is raised by 0.15 eV at 500 K, which is the median excess of the calculated ones in like losses. D3's coefficients for Mo switch near these structures, by a step of about 0.17 eV for each such atom, so HSE06-D3(BJ)'s values are less sure. The layer is crowded, in that its weakest molecule gains 0.6 eV less than a lone one in r²SCAN+rVV10. Any one molecule's loss can relieve that, so a fast loss may only thin the layer.", "r²SCAN+rVV10": 1.2, "rev-vdW-DF2": 1.34, "optB88-vdW": 1.28, "HSE06-D3(BJ)": 0.89, "ωB97M-V": 1.26}, {"member": "H₂O [water]", "note": "C₂H₃O₂* + H₂O → AcOH + OH*. Its top is no saddle, but a structure on the way that stands in for one, so it's rough. An estimate of a top's vibrations is raised by 0.18 eV at 500 K, which is the median excess of the calculated ones in like losses. D3's coefficients for Mo switch near these structures, by a step of about 0.17 eV for each such atom, so HSE06-D3(BJ)'s values are less sure. The layer is crowded, in that its weakest molecule gains 0.6 eV less than a lone one in r²SCAN+rVV10. Any one molecule's loss can relieve that, so a fast loss may only thin the layer.", "r²SCAN+rVV10": 0.07, "rev-vdW-DF2": 0.08, "optB88-vdW": 0.06, "HSE06-D3(BJ)": 0.13, "ωB97M-V": 0.18}], "agreement": {"margin": 0.03, "all methods": {"on_each_member's_sign": {"agree": 2, "disagree": 0}, "on_each_pair's_order": {"agree": 1, "disagree": 0}}, "rev-vdW-DF2 against r²SCAN+rVV10": {"on_each_member's_sign": {"agree": 2, "disagree": 0}, "on_each_pair's_order": {"agree": 1, "disagree": 0}, "mean_difference": 0.075, "mean_absolute_difference_as_percent_of_the_mean_size": 11.8, "mean_absolute_difference_in_changes_between_members_as_percent_of_their_mean_size": 11.5}, "optB88-vdW against r²SCAN+rVV10": {"on_each_member's_sign": {"agree": 2, "disagree": 0}, "on_each_pair's_order": {"agree": 1, "disagree": 0}, "mean_difference": 0.035, "mean_absolute_difference_as_percent_of_the_mean_size": 7.1, "mean_absolute_difference_in_changes_between_members_as_percent_of_their_mean_size": 8.0}, "HSE06-D3(BJ) against r²SCAN+rVV10": {"on_each_member's_sign": {"agree": 2, "disagree": 0}, "on_each_pair's_order": {"agree": 1, "disagree": 0}, "mean_difference": -0.125, "mean_absolute_difference_as_percent_of_the_mean_size": 29.1, "mean_absolute_difference_in_changes_between_members_as_percent_of_their_mean_size": 32.7}, "ωB97M-V against r²SCAN+rVV10": {"on_each_member's_sign": {"agree": 2, "disagree": 0}, "on_each_pair's_order": {"agree": 1, "disagree": 0}, "mean_difference": 0.085, "mean_absolute_difference_as_percent_of_the_mean_size": 13.4, "mean_absolute_difference_in_changes_between_members_as_percent_of_their_mean_size": 4.4}}}, {"quantity": "the fastest reaction's barrier from the bound molecule, in eV", "methods_and_checks": ["Each member is the first loss from one small, full layer, of a molecule from its better-held half (or of the nearest pairs, for a disulfide). A molecule's going back as it came is left out of the losses by heat. Which sorts were searched depends on what lies near those molecules, such as a proton of the face's, so a difference between members may be their packings' doing. A lower path, or another reaction altogether, may exist. Plane-wave PAW DFT on slabs in the DFT code. Learned potentials proposed the structures, r²SCAN+rVV10 converged them, and any other method is a single point on those. Energies have no zero-point terms. The fastest of the searched reactions is taken for each member, by transition-state theory at 250 °C and 10 Pa, so its sort can change along the series. No rate can exceed the gas's collisions with a site. A star marks what is bound to the surface, and an amorphous face is one small patch, whose sites may not be typical. A product can fall back until its by-product leaves, or until a further step uses it up, which is assumed to take a second. An H atom that splits off an arriving molecule on a metal is assumed not to return. This method's transition states missed our check against measurements: r²SCAN+rVV10 put 18 of 19, mostly of small molecules on silicon and metals, lower against the gas than experiments do, and was off by 0.38 eV on average (76% of their mean size, or 3.7 decades in a rate at 250 °C), and rev-vdW-DF2 by 0.30 eV (59%). A second check judged r²SCAN+rVV10's mean errors by pass marks that we fixed beforehand. Its measurements are mostly of small molecules, and its desorptions mostly of weakly bound ones, near 200 K. The 55 free-energy barriers to desorption from metals were 22% off, mostly too high, which passes, but is no better than guessing one value for all (rev-vdW-DF2 was 30% off, mostly too low, and misses). Without Au and Ag r²SCAN+rVV10's error is 32%, which would miss. The 31 on bare oxides and graphite were 18% off, which passes (rev-vdW-DF2 was 29% off, and misses). The 20 prefactors of desorption were 1.5 decades off, mostly too high, which only just passes, but is no better than guessing one value for all. The 16 free-energy barriers to a first reaction on metals were 26% off, mostly too low, which misses (rev-vdW-DF2 was 26% off, mostly too low, and misses). The 14 free-energy barriers to a layer's decomposition on metals were 51% off, mostly too high, which misses, and is no better than guessing one value for all (rev-vdW-DF2 was 50% off, and misses). The worst was four times too high, in a perfect layer that left its fragments no free site, and 3 more layers gave no value. The 10 chances that a precursor reacts at a collision were 4.2 decades off, too high in 8, which misses, and is no better than guessing one value for all (rev-vdW-DF2 was 4.0 decades off, too high in 8, and misses). About half of those references are our estimates from the dose that saturates a face, whereas the calculation is for its best site. The 12 chances that H₂ or CH₄ reacts at a collision with a metal were 1.6 decades off, too high in 12, which passes (rev-vdW-DF2 was 1.0 decades off, too high in 10, and passes). The 43 full layers' densities were 27% off, which misses. On metals the outcome was right for 42 of 43 molecules that react on heating, and 18 of 27 that leave whole, which misses. Another 5 of its slowest cases hadn't ended. No rate was checked for a precursor of Mo, Ru or Hf, on a native oxide, or for any precursor on a layer. These are calculated steps on ideal slabs, and no forecast of whether or where a film grows, even where the methods agree. A rule that we built on such steps called 22 of 50 published cases of selective deposition rightly (44%), where always saying “no selectivity” gets 25."], "members": [{"member": "H₂ [hydrogen]", "note": "C₂H₃O₂* + H₂ → AcOH + H*. Its top is no saddle, but a structure on the way that stands in for one, so it's rough. An estimate of a top's vibrations is raised by 0.15 eV at 500 K, which is the median excess of the calculated ones in like losses. D3's coefficients for Mo switch near these structures, by a step of about 0.17 eV for each such atom, so HSE06-D3(BJ)'s values are less sure. The layer is crowded, in that its weakest molecule gains 0.6 eV less than a lone one in r²SCAN+rVV10. Any one molecule's loss can relieve that, so a fast loss may only thin the layer.", "r²SCAN+rVV10": 1.27, "rev-vdW-DF2": 1.41, "optB88-vdW": 1.37, "HSE06-D3(BJ)": 0.97, "ωB97M-V": 1.33}, {"member": "H₂O [water]", "note": "C₂H₃O₂* + H₂O → AcOH + OH*. Its top is no saddle, but a structure on the way that stands in for one, so it's rough. An estimate of a top's vibrations is raised by 0.18 eV at 500 K, which is the median excess of the calculated ones in like losses. D3's coefficients for Mo switch near these structures, by a step of about 0.17 eV for each such atom, so HSE06-D3(BJ)'s values are less sure. The layer is crowded, in that its weakest molecule gains 0.6 eV less than a lone one in r²SCAN+rVV10. Any one molecule's loss can relieve that, so a fast loss may only thin the layer.", "r²SCAN+rVV10": 0.53, "rev-vdW-DF2": 0.45, "optB88-vdW": 0.48, "HSE06-D3(BJ)": 0.52, "ωB97M-V": 0.61}], "agreement": {"margin": 0.03, "all methods": {"on_each_member's_sign": {"agree": 2, "disagree": 0}, "on_each_pair's_order": {"agree": 1, "disagree": 0}}, "rev-vdW-DF2 against r²SCAN+rVV10": {"on_each_member's_sign": {"agree": 2, "disagree": 0}, "on_each_pair's_order": {"agree": 1, "disagree": 0}, "mean_difference": 0.03, "mean_absolute_difference_as_percent_of_the_mean_size": 12.2, "mean_absolute_difference_in_changes_between_members_as_percent_of_their_mean_size": 29.7}, "optB88-vdW against r²SCAN+rVV10": {"on_each_member's_sign": {"agree": 2, "disagree": 0}, "on_each_pair's_order": {"agree": 1, "disagree": 0}, "mean_difference": 0.025, "mean_absolute_difference_as_percent_of_the_mean_size": 8.3, "mean_absolute_difference_in_changes_between_members_as_percent_of_their_mean_size": 20.3}, "HSE06-D3(BJ) against r²SCAN+rVV10": {"on_each_member's_sign": {"agree": 2, "disagree": 0}, "on_each_pair's_order": {"agree": 1, "disagree": 0}, "mean_difference": -0.155, "mean_absolute_difference_as_percent_of_the_mean_size": 17.2, "mean_absolute_difference_in_changes_between_members_as_percent_of_their_mean_size": 39.2}, "ωB97M-V against r²SCAN+rVV10": {"on_each_member's_sign": {"agree": 2, "disagree": 0}, "on_each_pair's_order": {"agree": 1, "disagree": 0}, "mean_difference": 0.07, "mean_absolute_difference_as_percent_of_the_mean_size": 7.8, "mean_absolute_difference_in_changes_between_members_as_percent_of_their_mean_size": 2.7}}}, {"quantity": "the fastest reaction's effective free-energy barrier G at 250 °C and 10 Pa, in eV, such that its rate for a site is (kT/h) exp(−G/kT)", "methods_and_checks": ["Each member is the first loss from one small, full layer, of a molecule from its better-held half (or of the nearest pairs, for a disulfide). A molecule's going back as it came is left out of the losses by heat. Which sorts were searched depends on what lies near those molecules, such as a proton of the face's, so a difference between members may be their packings' doing. A lower path, or another reaction altogether, may exist. Plane-wave PAW DFT on slabs in the DFT code. Learned potentials proposed the structures, r²SCAN+rVV10 converged them, and any other method is a single point on those. Energies have no zero-point terms. The fastest of the searched reactions is taken for each member, by transition-state theory at 250 °C and 10 Pa, so its sort can change along the series. No rate can exceed the gas's collisions with a site. A star marks what is bound to the surface, and an amorphous face is one small patch, whose sites may not be typical. A product can fall back until its by-product leaves, or until a further step uses it up, which is assumed to take a second. An H atom that splits off an arriving molecule on a metal is assumed not to return. This method's transition states missed our check against measurements: r²SCAN+rVV10 put 18 of 19, mostly of small molecules on silicon and metals, lower against the gas than experiments do, and was off by 0.38 eV on average (76% of their mean size, or 3.7 decades in a rate at 250 °C), and rev-vdW-DF2 by 0.30 eV (59%). A second check judged r²SCAN+rVV10's mean errors by pass marks that we fixed beforehand. Its measurements are mostly of small molecules, and its desorptions mostly of weakly bound ones, near 200 K. The 55 free-energy barriers to desorption from metals were 22% off, mostly too high, which passes, but is no better than guessing one value for all (rev-vdW-DF2 was 30% off, mostly too low, and misses). Without Au and Ag r²SCAN+rVV10's error is 32%, which would miss. The 31 on bare oxides and graphite were 18% off, which passes (rev-vdW-DF2 was 29% off, and misses). The 20 prefactors of desorption were 1.5 decades off, mostly too high, which only just passes, but is no better than guessing one value for all. The 16 free-energy barriers to a first reaction on metals were 26% off, mostly too low, which misses (rev-vdW-DF2 was 26% off, mostly too low, and misses). The 14 free-energy barriers to a layer's decomposition on metals were 51% off, mostly too high, which misses, and is no better than guessing one value for all (rev-vdW-DF2 was 50% off, and misses). The worst was four times too high, in a perfect layer that left its fragments no free site, and 3 more layers gave no value. The 10 chances that a precursor reacts at a collision were 4.2 decades off, too high in 8, which misses, and is no better than guessing one value for all (rev-vdW-DF2 was 4.0 decades off, too high in 8, and misses). About half of those references are our estimates from the dose that saturates a face, whereas the calculation is for its best site. The 12 chances that H₂ or CH₄ reacts at a collision with a metal were 1.6 decades off, too high in 12, which passes (rev-vdW-DF2 was 1.0 decades off, too high in 10, and passes). The 43 full layers' densities were 27% off, which misses. On metals the outcome was right for 42 of 43 molecules that react on heating, and 18 of 27 that leave whole, which misses. Another 5 of its slowest cases hadn't ended. No rate was checked for a precursor of Mo, Ru or Hf, on a native oxide, or for any precursor on a layer. These are calculated steps on ideal slabs, and no forecast of whether or where a film grows, even where the methods agree. A rule that we built on such steps called 22 of 50 published cases of selective deposition rightly (44%), where always saying “no selectivity” gets 25."], "members": [{"member": "H₂ [hydrogen]", "note": "C₂H₃O₂* + H₂ → AcOH + H*. Its top is no saddle, but a structure on the way that stands in for one, so it's rough. An estimate of a top's vibrations is raised by 0.15 eV at 500 K, which is the median excess of the calculated ones in like losses. In r²SCAN+rVV10 that rate is 10^-10.5 s⁻¹. D3's coefficients for Mo switch near these structures, by a step of about 0.17 eV for each such atom, so HSE06-D3(BJ)'s values are less sure. The layer is crowded, in that its weakest molecule gains 0.6 eV less than a lone one in r²SCAN+rVV10. Any one molecule's loss can relieve that, so a fast loss may only thin the layer.", "r²SCAN+rVV10": 2.45, "rev-vdW-DF2": 2.58, "optB88-vdW": 2.52, "HSE06-D3(BJ)": 2.14, "ωB97M-V": 2.51}, {"member": "H₂O [water]", "note": "C₂H₃O₂* + H₂O → AcOH + OH*. Its top is no saddle, but a structure on the way that stands in for one, so it's rough. An estimate of a top's vibrations is raised by 0.18 eV at 500 K, which is the median excess of the calculated ones in like losses. In r²SCAN+rVV10 that rate is 10^-0.6 s⁻¹. D3's coefficients for Mo switch near these structures, by a step of about 0.17 eV for each such atom, so HSE06-D3(BJ)'s values are less sure. The layer is crowded, in that its weakest molecule gains 0.6 eV less than a lone one in r²SCAN+rVV10. Any one molecule's loss can relieve that, so a fast loss may only thin the layer.", "r²SCAN+rVV10": 1.41, "rev-vdW-DF2": 1.42, "optB88-vdW": 1.4, "HSE06-D3(BJ)": 1.47, "ωB97M-V": 1.52}], "agreement": {"margin": 0.05, "all methods": {"on_each_member's_sign": {"agree": 2, "disagree": 0}, "on_each_pair's_order": {"agree": 1, "disagree": 0}}, "rev-vdW-DF2 against r²SCAN+rVV10": {"on_each_member's_sign": {"agree": 2, "disagree": 0}, "on_each_pair's_order": {"agree": 1, "disagree": 0}, "mean_difference": 0.07, "mean_absolute_difference_as_percent_of_the_mean_size": 3.6, "mean_absolute_difference_in_changes_between_members_as_percent_of_their_mean_size": 11.5}, "optB88-vdW against r²SCAN+rVV10": {"on_each_member's_sign": {"agree": 2, "disagree": 0}, "on_each_pair's_order": {"agree": 1, "disagree": 0}, "mean_difference": 0.03, "mean_absolute_difference_as_percent_of_the_mean_size": 2.1, "mean_absolute_difference_in_changes_between_members_as_percent_of_their_mean_size": 7.7}, "HSE06-D3(BJ) against r²SCAN+rVV10": {"on_each_member's_sign": {"agree": 2, "disagree": 0}, "on_each_pair's_order": {"agree": 1, "disagree": 0}, "mean_difference": -0.125, "mean_absolute_difference_as_percent_of_the_mean_size": 9.6, "mean_absolute_difference_in_changes_between_members_as_percent_of_their_mean_size": 35.6}, "ωB97M-V against r²SCAN+rVV10": {"on_each_member's_sign": {"agree": 2, "disagree": 0}, "on_each_pair's_order": {"agree": 1, "disagree": 0}, "mean_difference": 0.085, "mean_absolute_difference_as_percent_of_the_mean_size": 4.4, "mean_absolute_difference_in_changes_between_members_as_percent_of_their_mean_size": 4.8}}}]}